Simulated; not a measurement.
{"formula": "Zr2V3Si4", "space_group": "P2_1/c", "property": "relaxed structure and formation energy", "method": {"name": "r²SCAN", "program": "dft", "known_error": "On alloys and other crystals with few anions or none in our tests, it missed measured formation enthalpies by 0.05 eV per atom and volumes by 1.5% on average. Its competing phases and elements may have used any of our builds. Put on one zero, their energies agreed within 0.13 meV per atom in nine of ten, but about one magnetic run in fifty ended in another state."}, "notes": ["A learned potential took the relaxation's first steps, and DFT finished it. No distortion of lower symmetry was looked for, except any that an order of spins or orbitals brings, so the crystal may be unstable against one.", "The hull is built from a list of measured and predicted phases of these elements, in the same method. Most of those were relaxed by a learned potential and then loosely by DFT, which in a few left the potential's cell as it was.", "In our tests the cohesive energies of 22 transition metals missed by 0.4 eV per atom on average, and a compound carries its elements' errors in proportion.", "The states at the Fermi level are averaged over about 0.1 eV.", "A label such as V1 counts that element's sites, in the structure's order.", "The formation energy is relative to ω-Zr (lower in r²SCAN than its usual form), bcc V and diamond Si.", "Our list of phases has no other structure of this formula, so none was compared."], "values": {"formation_energy_eV_per_atom": -0.834, "energy_above_hull_meV_per_atom": 0, "cohesive_energy_eV_per_atom": 5.73, "band_gap_eV": 0.0, "states_at_fermi_level_per_eV_per_atom": 0.47, "unenhanced_sommerfeld_coefficient_mJ_per_K2_per_mol_of_atoms": 1.11, "density_g_per_cm3": 5.55, "volume_Å3_per_atom": 14.87, "magnetic_order": "none", "dimensions_of_bonding": 3, "is_polar": false, "nearest_neighbours_Å": {"Si–Si": 2.4, "V–Si": 2.41, "Zr–Si": 2.69}, "neighbours": {"Zr": "7 Si at 2.69 to 2.85 Å, 8 V at 3.10 to 3.55 Å and 3 Zr (1 at 3.27 and 2 at 3.41 Å)", "V1": "6 Si (2 at 2.55, 2 at 2.60 and 2 at 2.63 Å), 4 V (2 at 2.87 and 2 at 2.88 Å) and 4 Zr (2 at 3.10 and 2 at 3.12 Å)", "V2": "6 Si at 2.41 to 2.53 Å, 2 V at 2.87 and 2.88 Å and 6 Zr at 3.13 to 3.55 Å [2 more V at 3.41 Å]", "Si1": "1 Si at 2.40 Å, 5 V at 2.41 to 2.60 Å and 3 Zr (1 at 2.69, 1 at 2.74 and 1 at 2.77 Å)", "Si2": "4 V at 2.45 to 2.63 Å, 1 Si at 2.46 Å and 4 Zr at 2.69 to 2.85 Å"}, "lowest_mixture_of_other_formulas": [{"formula": "V5Si3", "space_group": "I4/mcm", "share_of_atoms": 0.508, "formation_energy_eV_per_atom": -0.622, "structure_is_from": "the Materials Project"}, {"formula": "ZrSi", "space_group": "Cmcm", "share_of_atoms": 0.444, "formation_energy_eV_per_atom": -0.98, "structure_is_from": "the Materials Project"}, {"formula": "VSi2", "space_group": "P6_222", "share_of_atoms": 0.048, "formation_energy_eV_per_atom": -0.464, "structure_is_from": "the Materials Project"}], "energy_above_that_mixture_meV_per_atom": -60}, "structure": {"cell": {"a": 6.615, "b": 6.606, "c": 6.496, "beta": 109.48}, "sites": [["Zr", "4e", 0.3098, 0.1705, 0.4394], ["V", "2a", 0, 0, 0], ["V", "4e", 0.2462, 0.6708, 0.2526], ["Si", "4e", 0, 0.1281, 0.6305], ["Si", "4e", 0.4188, 0.5423, 0.6394]], "relaxed_in": "r²SCAN", "before_relaxation": {"source": "a calculated one from the Alexandria database", "space_group": "P2_1/c", "cell": {"a": 6.645, "b": 6.635, "c": 6.522, "beta": 109.47}, "sites": [["Zr", "4e", 0.3104, 0.1701, 0.4401], ["V", "2a", 0, 0, 0], ["V", "4e", 0.247, 0.6703, 0.2529], ["Si", "4e", 0.0004, 0.1288, 0.6308], ["Si", "4e", 0.4182, 0.5421, 0.6397]]}}, "notes_on_the_results": {"notes": ["The relaxed crystal is itself among the listed phases, one from Alexandria.", "No lower state came from starting with parallel or opposed spins."]}, "run_times": {"relaxation_and_ground_state": ["The learned potential PET-OMat, first guess at the structure, which DFT may not use (18 atoms): 7 s on 4 vCPUs (Intel Xeon).", "r²SCAN single point, 8 runs: from 12 s (18 atoms, 36 k-points, spin-polarised) to 91 s (36 atoms, 72 k-points, spin-polarised, light settings) on 4 vCPUs, summing to 7.1 min.", "r²SCAN single point (18 atoms, 128 k-points, spin-polarised, light settings): 3 s on one H100 GPU.", "r²SCAN single point, 4 runs (light settings): from 7 s (18 atoms, 144 k-points) to 31 s (36 atoms, 72 k-points, spin-polarised) on 16 vCPUs (AMD EPYC), summing to 67 s.", "r²SCAN relaxation (18 atoms, 144 k-points, 4 steps): 3 s on one H100 GPU.", "r²SCAN single point with band energies (18 atoms, 180 k-points, bands at 246 k-points): 3 s on one H100 GPU.", "Together these used 47 vCPU-minutes and 10 s of an H100."]}}